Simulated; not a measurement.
{"formula": "AgMnP2S6", "space_group": "C2", "property": "lattice thermal conductivity", "of": {"temperature_K": 300}, "method": {"name": "harmonic phonons by finite displacements in r²SCAN+rVV10", "program": "Our DFT code for the forces and phonopy 4.13 for the interpolation, with our own scripts for the force constants and sums", "known_error": "In our tests of r²SCAN, 11 of 136 crystals with a measured structure had an imaginary mode, and in 7 crystals whose lowest mode was at 20i to 73i cm⁻¹, VASP's lay within 9 cm⁻¹ of it."}, "notes": ["r²SCAN can invent an imaginary mode in a magnetic metal: in our test it gave a stable ferromagnet (hcp Co) a large one, in two programs.", "The k-points can move a metal's low modes far: in our tests a denser mesh raised one by half in one metal, and made a large imaginary one real in another.", "Wavevectors q are in the reciprocal axes of the conventional cell.", "The remaining notes are on the crystal's structure and ground state.", "r²SCAN+rVV10 can choose the wrong magnetic order, or give one to a crystal that really has none."], "caution": "Some of these results are doubtful; see the notes after them.", "values": {"conductivity_W_per_m_K": null}, "structure": {"cell": {"a": 5.968, "b": 10.615, "c": 6.728, "beta": 104.98}, "sites": [["Ag", "2a", 0, 0, 0], ["Mn", "2a", 0, 0.6768, 0], ["P", "4c", 0.0562, 0.3384, 0.1695], ["S", "4c", 0.2208, 0.5032, 0.2541], ["S", "4c", 0.2351, 0.6829, 0.7574], ["S", "4c", 0.2421, 0.3199, 0.7429]], "relaxed_in": "r²SCAN+rVV10", "starting_structure": "a calculated one, made by putting other elements into a structure from the Materials Project or the Crystallography Open Database and relaxing it with the learned potential PET-OMat"}, "ground_state": {"method": "r²SCAN+rVV10", "program": "our DFT code", "energy_above_hull_meV_per_atom": 9, "magnetic_order": "antiferromagnetic"}, "notes_on_the_results": {"notes": ["No conductivity was calculated, since the Boltzmann equation needs every phonon to be real.", "With so small a gap the electrons are smeared by 0.15 eV, as a metal's are, which can put some of them across it.", "There are imaginary modes at 1 of the 6 wavevectors that were calculated. The lowest calculated mode is 25i cm⁻¹ at q = (0, 0, 1/2). It has 71% of its kinetic energy on S and 11% on Ag. S moves furthest. So the crystal, as calculated, would probably distort at 0 K, unless zero-point motion prevents it. Heat can make such a structure stable, which harmonic phonons can't show.", "The remaining notes are on the crystal's structure and ground state.", "Calculated moments can open a gap as narrow as this crystal's in one that is really a metal, as r²SCAN's do in TaSe₂, though a real gap may also be wider."]}, "run_times": {"this_property": ["Our DFT code, r²SCAN+rVV10 single point, 176 runs (spin-polarised): from 23 s (20 atoms, 160 k-points) to 3.0 min (40 atoms, 192 k-points) on 16 vCPUs, summing to 3.7 h.", "phonopy, phonon spectrum and thermal properties from given force constants (10 atoms): 3 s on 4 vCPUs (AMD EPYC).", "phonopy, phonon density of states from given force constants (10 atoms): 2 s on 4 vCPUs (AMD EPYC).", "Together these used 60 vCPU-hours."]}}